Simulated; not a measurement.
{"formula": "La8Au2Zn", "space_group": "C2/m", "property": "orbital make-up of the electronic states", "method": {"name": "r²SCAN, with Löwdin's projections of the states", "program": "our DFT code", "known_error": "In our tests on 61 crystals, our DFT code and VASP agreed within 0.05 eV on a centre and 1 point on a share nine times in ten, but another choice of orbitals often changes a share by 10 to 60% of itself, and typically moves a centre by 0.1 eV, or by 0.3 for an early metal's d and 0.7 for a metal's p."}, "notes": ["Our DFT code projects the states on free atoms' orbitals, made orthogonal by Löwdin's method, and our own script averages over energy, so counts and shares are approximate.", "A shell's centre is the mean energy of the middle 80% of its filled states, over all its element's atoms, and its marks are the means around their 10% and 90% points. Its count includes its share of the bonds, so a formally empty shell has one too.", "In our tests against measurement (in arXiv:1505.05245 and arXiv:2007.11150), r²SCAN put the d states of Zn and Cd 1.6 to 3.2 eV too high.", "Energies are from the Fermi level, and states are counted down to −12 eV, or −17 for La 5d and Zn 3d. A shell may have gaps between its marks, so its centre is a mean and needn't be a level. Weight in a distant band can pull a mark far out, and the centre too.", "Densities of states are of both spins, and are converged to about 5%, except beside narrow peaks and in dips. Those at the Fermi level are averaged over about 0.1 eV, so beside a steep edge they take in its tail.", "The rest of the states lies in shells that aren't named, such as most elements' outer s, or in no orbital, as between the atoms. Most metals' empty p shells aren't projected on, so their neighbours' counts and shares take in part of that weight.", "The d shell of La is wide enough to take in part of the neighbours' states, so its weight in the filled states and at the Fermi level can be too high.", "The f shell of La is empty in the free atom, so its count is mixed in from other states, and its weight in the filled states and at the Fermi level depends much on the projection.", "These states are calculated without spin–orbit coupling, which would split Au 5d."], "structure": {"cell": {"a": 19.215, "b": 5.275, "c": 7.184, "beta": 109.48}, "sites": [["La", "4i", 0.0868, 0, 0.4719], ["La", "4i", 0.171, 0, 0.0046], ["La", "4i", 0.3024, 0, 0.6587], ["La", "4i", 0.4801, 0, 0.222], ["Au", "4i", 0.3288, 0, 0.2625], ["Zn", "2a", 0, 0, 0]], "relaxed_in": "r²SCAN", "starting_structure": "a calculated one from the Alexandria database"}, "values": {"filled_shells": {"La 5d": {"electrons_per_atom": 2.4, "centre_eV": -1.24, "lower_mark_eV": -4.2, "upper_mark_eV": -0.2}, "La 4f": {"electrons_per_atom": 0.1, "centre_eV": -1.02, "lower_mark_eV": -4.6, "upper_mark_eV": -0.1}, "Au 5d": {"electrons_per_atom": 9.4, "centre_eV": -4.97, "lower_mark_eV": -5.1, "upper_mark_eV": -4.8}, "Zn 3d": {"electrons_per_atom": 9.9, "centre_eV": -7.17, "lower_mark_eV": -7.2, "upper_mark_eV": -7.1}}, "states_at_the_fermi_level_per_eV_per_atom": 1.02, "mean_states_per_eV_per_atom_in_ranges_from_the_fermi_level": {"−1.5 to 0 eV": 1.05, "−0.3 to 0 eV": 0.92, "0 to 0.3 eV": 1.0, "0 to 1.5 eV": 1.49}, "shares_at_the_fermi_level_percent": {"La 5d": 72, "La 4f": 9, "Au 5d": 1, "the rest": 17}, "states_at_the_fermi_level_per_eV_per_atom_of_its_element": {"La 5d": 1.01, "La 4f": 0.13, "Au 5d": 0.075, "Zn 3d": 0.018}}, "ground_state": {"method": "r²SCAN", "program": "our DFT code", "energy_above_hull_meV_per_atom": 12, "magnetic_order": "none"}, "notes_on_the_results": {"notes": ["Within 1.5 eV of the Fermi level the density of states, per eV and atom and averaged over about 0.1 eV, is highest (2.49) at the upper end of that range. Within 1.5 eV of the Fermi level it is lowest (0.74) at the lower end of that range."]}, "run_times": {"this_property": ["Our DFT code, r²SCAN single point with density of states (11 atoms, 294 k-points, 1,690-point k-mesh for the density of states): 1.7 min on 16 vCPUs (AMD EPYC)."]}}